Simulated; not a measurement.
{"film": "amorphous In–Sc oxide (In:Sc = 5:1)", "defect": "an oxygen vacancy", "series": "Oxygen vacancies in amorphous In–Sc oxide (In:Sc = 5:1), from site to site", "method": "Plane-wave PAW DFT in our DFT code, at the one k-point (¼, ¼, ¼) and at the film's own fixed lattice. r²SCAN found the structures, with the middle of a smooth cutoff at 330 eV in the searches and then at 540 eV. HSE06, DD-PBE0 and HISS are single points at those structures, at 510 eV. DD-PBE0 has 1/ε∞ = 0.246 of exact exchange, by the film's calculated ε∞, and HISS is a double range-separated hybrid. An even number of electrons was relaxed without spin, and then tested for a lower magnetic state in r²SCAN, but in the hybrids only at saddles with a narrow gap. \"HSE06, relaxed\" is no single point, but has each structure converged again in HSE06. At each charge DFT relaxed starting structures about the site, and for a full shell that stayed there a learned potential proposed more. The lowest form at the site was taken, which needn't be the lowest in the cell. Where hops were searched, it then settled, step by step, into any lower minimum that it reaches with its electrons kept, either over less than 0.2 eV or, if that minimum is no hop away, by a way no higher than its lowest hop. Values are for the settled form unless they say otherwise. A vacancy lies at that O site of the perfect film which is left over when all O are matched to those by the least movement, so it can move while trapped electrons stay on some of the same metals. An ionised one often settles at another site, and its main level then includes that move. Annealing, which wasn't done, would let an ionised one find lower sites and the glass close up further about it, and so raise its levels. Where no other start held two electrons, some moved metals or an O by 1 to 3 Å to make room for them, and how fast such a form arises is unknown. A formation energy has the Fermi level at the conduction edge, counts O from ½O₂ and H from ½H₂ at rest, and has Kumagai and Oba's correction for a charge's images. A level (q/q′) is the Fermi level at which those charges tie. Levels are counted from the same method's conduction edge in the perfect cell, with its atoms at rest, so a negative one is in the gap and a positive one in the band. That edge is at Γ, from a 2×2×2 mesh. Electrons that spread over more than a quarter of the atoms are the band's, and give no value. Atoms' shares and charges, lengths and harmonic wavenumbers are r²SCAN's. A free energy adds the ideal gas and three modes for each atom that comes or goes, and no other change in the film's vibrations or edges. To see whether the glass itself had relaxed, each full shell's form was undone, with any missing O put back in the best of up to 25 holes. A form one hop away wasn't, and may include such a gain. It's the end of one of the lowest few hops, and others may end lower. A metal counts as bonded to O and to H within 2.65 and 2.45 Å for In and 2.7 and 2.5 Å for Sc. A bond to O is broken or made if it passes that by 0.15 Å on both sides. Coordinates are in Å from the O, the vacant site, the H or the middle of two H.", "film's_making": "The film is modelled by 6 cubic and periodic cells of 150 atoms, with no surface and no hydrogen of their own. They're fully oxidised (In at +3, Sc at +3), so no cation dopes them, and they have no carriers. A learned potential cooled each from a melt, at 30 K/ps from 1,900 to 700 K, at no pressure. Its cations began mixed at random, and cells so small can't show whether they would separate. 2 more of this film's cells were dropped for beginning to crystallise. r²SCAN relaxed the cells to zero pressure, though a cube keeps a shear stress, mostly of 1 to 2 GPa, and aged them: it put a vacancy (neutral, and +2) or a proton at each O, or a hydride beside each metal atom, relaxed, undid that and relaxed again, and kept forms that were over 0.04 eV lower with no O–O or metal–metal bond. A wider search can still find lower ones. A sputtered or ALD film isn't made so, and its structure may differ.", "known_errors": "A random sample of defects was repeated, across some tens of amorphous oxides of In or Sn with various other cations. At the same structures, 34 r²SCAN levels differed in VASP by 0.03 eV, and 70 formation energies by 0.05 (root mean squares; 2 and 4% of the gap). From each method's conduction edge, 136 levels lay on average 0.53 eV higher in r²SCAN than in the RPA with G₀W₀'s edge, and 0.38 higher in HSE06 (20 and 14% of G₀W₀'s gap). DD-PBE0's and HISS's differed from the RPA's by 2 and 4% of it (root mean squares), though their gaps are 19 and 23% wider. None of those was a one-electron level, or that of a hydroxyl's own search. The following tests are of the same methods in amorphous In–Ga–Zn oxides, and not in this film. At 34 sites r²SCAN's search was repeated with twice the effort and another seed. Of their 60 forms, 49 kept their energy within 0.05 eV. Seven came out lower, by up to 0.4 eV (about 30% of r²SCAN's gap), and four higher, by up to 0.75. Forms in five compositions were relaxed again in cells eight times as large, in r²SCAN at the lower cutoff and with no new search. Some bare vacancies then gave their electrons to the band, and fell by 0.4 to 1.5 eV (30% of r²SCAN's gap or more), so the small cell can hold forms that a film wouldn't. They were all three neutral ones whose filled level lay within 0.3 eV of the conduction edge, three of 13 from there to 0.7, and seven of nine at +1 within 0.6, but none of 13 deeper forms. With electrons kept at the defect, 39 levels moved by 0.05 eV (root mean square; 4% of that gap), and 81 formation energies by 0.06, but 20 others, in which more than five atoms move over 0.5 Å, by 0.18 (15%). Where the ionised vacancy barely stays at its site, how far it settles depends on the search. ", "lab_check": "Nothing that this method gives for defects in this film has been checked against measurements. Against six measured amorphous oxides with Sn or Mg, HSE06's gaps were on average 31% too narrow, and HISS's and DD-PBE0's 12 and 15% off (root mean squares). What follows is of the same method in oxides of In, Ga and Zn alone. We found no measured thermodynamic level or formation energy of this defect in an amorphous film, so those and their trends with composition are unchecked. In crystalline ZnO, each method makes the vacancy deep, with no stable +1 charge, as is observed. Its filled level's depth there was 32% (1.0 eV) less than its absorption peak's energy in HSE06, which misses our bar of 0.8 eV, and 9 to 11% less in DD-PBE0 and HISS. With no bar set, 53 neutral vacancies' filled levels in amorphous InGaZnO₄ were compared with the mean optical depths of states in two sorts of transistor, which were put down to vacancies only by comparison with DFT. On average HSE06's were 17 and 31% too shallow, DD-PBE0's 36 and 13% too deep, and HISS's within 15%. HSE06's gap of amorphous InGaZnO₄ is 21% under measured ones, and DD-PBE0's and HISS's are 8 to 9% over.", "cell": {"atoms": "In50 Sc10 O90", "side_Å": 12.56, "film's_density_g/cm³": 6.45}, "site": "cell 5, site 134 (In2Sc), an O that was chosen at random, apart from its cell's others", "that_O_in_the_perfect_film": {"its_metals_(and_how_many_O_each_has)": "Sc at 1.98 Å (5 O), In at 2.10 Å (6 O), In at 2.18 Å (6 O)", "Bader_charge_e": -1.31, "electron's_potential_energy_over_the_mean_at_O_eV": -0.02, "atoms_within_3.5_Å_xyz": "O 0.00 0.00 0.00; Sc 1.47 -0.99 0.90; In 0.72 1.66 -1.06; In -2.12 -0.49 0.09; O -2.06 -0.84 -2.11; O 0.07 3.03 0.50; O 2.77 -1.23 -0.86; O 0.69 -0.96 2.94; O -1.26 2.15 -1.97; O -1.83 -2.66 -0.04; O -2.90 1.57 0.57; O 0.50 -2.81 -1.82; O 1.77 0.82 -2.80; O 3.03 0.20 1.59; In 1.66 -1.38 -2.67; O 1.43 -2.97 1.09"}, "cell's_gap_eV": {"r²SCAN": 1.55, "HSE06": 2.47, "DD-PBE0": 3.13, "HISS": 3.33, "HSE06, relaxed": 2.5}, "calculated_static_permittivity_in_the_correction": 18.0, "charges": [{"charge": "+2", "starting_structures": "25, of which 25 went to another place or bonding", "has_settled_at_another_O_site": {"its_metals_(and_how_many_O_each_has)": "In at 2.10 Å (6 O), In at 2.18 Å (6 O), In at 2.49 Å (7 O), In at 2.51 Å (6 O), In at 2.52 Å (7 O)", "Bader_charge_e": -1.29, "electron's_potential_energy_over_the_mean_at_O_eV": 0.38}, "from_the_chosen_site_Å": 5.55, "film's_change": {"furthest_move": "O by 3.47 Å", "move_over_0.5_Å": "4 O", "bonds_broken": "5 In–O and 1 Sc–O", "bonds_made": "2 In–O and 1 Sc–O"}, "atoms_within_3.5_Å_xyz": "O -0.46 1.44 1.19; In -1.33 -1.29 -1.16; O 1.61 1.31 -0.95; In 1.97 -0.85 -0.83; O 0.47 -1.13 -2.25; O -2.21 -1.10 0.74; In 1.64 1.46 1.47; In -0.18 1.94 -1.79; In -1.18 -0.13 2.46; O 1.37 -2.35 0.54; O -1.85 0.74 -2.02; O 0.95 -0.36 2.73; O 3.11 -0.03 0.93", "formation_energy_eV": {"r²SCAN": 1.7, "HSE06": 1.67, "DD-PBE0": 2.29, "HISS": 2.57, "HSE06, relaxed": 1.73}, "of_which_the_images'_correction_in_r²SCAN_eV": 0.28}, {"charge": "+1", "starting_structures": "2, of which 1 gave electrons to the conduction band", "trapped_electrons": {"of_the_highest_filled_level": "In with 5 O has 26% (and gains 0.53 e), Sc with 4 O has 16% (and gains 0.08 e)", "closest_of_those_metals": "In–Sc at 3.39 Å, against 3.38 in the perfect film"}, "film's_change": {"furthest_move": "O by 0.33 Å", "bonds_broken": "1 In–O"}, "trapped_electrons'_Kohn–Sham_level_eV": {"r²SCAN": -0.71, "HSE06": -1.2, "DD-PBE0": -1.84, "HISS": -1.75, "HSE06, relaxed": -1.17}, "formation_energy_eV": {"r²SCAN": 4.65, "HSE06": 4.59, "DD-PBE0": 4.9, "HISS": 5.28, "HSE06, relaxed": 4.62}, "of_which_the_images'_correction_in_r²SCAN_eV": 0.09}, {"charge": "0", "starting_structures": "28, of which 6 gave electrons to the conduction band", "trapped_electrons": {"of_the_highest_filled_level": "In with 5 O has 29% (and gains 0.98 e), Sc with 4 O has 11% (and gains 0.08 e), In with 5 O has 6% (and gains 0.20 e)", "closest_of_those_metals": "In–Sc at 3.19 Å, against 3.38 in the perfect film"}, "film's_change": {"furthest_move": "In by 0.24 Å"}, "atoms_within_3.5_Å_xyz": "In 0.62 1.48 -0.94; Sc 1.54 -1.00 0.85; In -2.23 -0.47 0.08; O -2.02 -0.81 -2.08; O 0.64 -0.91 2.86; O 0.02 3.04 0.54; O -1.80 -2.61 -0.02; O 2.79 -1.23 -0.87; O -1.33 2.16 -1.96; O 0.52 -2.75 -1.79; O -2.90 1.57 0.58; O 3.01 0.11 1.58; In 1.69 -1.34 -2.69; O 1.46 -2.94 1.09", "trapped_electrons'_Kohn–Sham_level_eV": {"r²SCAN": -0.64, "HSE06": -1.12, "DD-PBE0": -1.75, "HISS": -1.57, "HSE06, relaxed": -1.26}, "formation_energy_eV": {"r²SCAN": 4.45, "HSE06": 4.19, "DD-PBE0": 4.21, "HISS": 4.58, "HSE06, relaxed": 4.18}, "a_lower_form_one_hop_away": {"hop": "the vacancy moves", "barrier_in_r²SCAN_eV": 1.79, "formation_energy_eV": {"r²SCAN": 3.45, "HSE06": 3.16, "DD-PBE0": 3.18, "HISS": 3.54, "HSE06, relaxed": 3.17}}}], "level_(+2/0)_from_the_conduction_edge_eV": {"r²SCAN": 1.38, "HSE06": 1.26, "DD-PBE0": 0.96, "HISS": 1.01, "HSE06, relaxed": 1.23}, "that_level_with_the_lower_forms_one_hop_away_eV": {"r²SCAN": 0.87, "HSE06": 0.74, "DD-PBE0": 0.45, "HISS": 0.49, "HSE06, relaxed": 0.72}, "stable_charge_at_the_conduction_edge,_before_any_hop": {"r²SCAN": "+2", "HSE06": "+2", "DD-PBE0": "+2", "HISS": "+2", "HSE06, relaxed": "+2"}, "those_methods_agree_on_it": true, "levels_with_every_charge_at_the_chosen_site_eV": {"(+1/0)": {"r²SCAN": -0.2, "HSE06": -0.4, "DD-PBE0": -0.7, "HISS": -0.71, "HSE06, relaxed": -0.44}}, "repeats": [{"method": "Exact exchange with RPA correlation in our DFT code, on r²SCAN's orbitals, with a screening cutoff of 200 eV and at the same k-point and structures. The program warns of so coarse a mesh, but in one InGaZnO₄ cell a 2×2×2 one moved a level and two barriers by under 0.01 eV (about 1% of a barrier). The gap and the edge are G₀W₀'s, on r²SCAN, with a 2×2×2 mesh and a screening cutoff of 100 eV, and the images' correction is r²SCAN's.", "cell's_gap_eV": 2.69, "level_(+2/0)_from_the_conduction_edge_eV": 0.92}], "note_on_the_runs": "A run of rough relaxations has up to four, with the time of all and the steps of the longest.", "run_times": ["rough r²SCAN relaxations of a search, in our DFT code, 20 runs (149 to 150 atoms): 55 to 728 s each on 4 vCPUs (AMD EPYC, Intel Xeon).", "relaxations with a learned potential, and not DFT (149 atoms): 4 s on one shared H100.", "r²SCAN relaxation and single point, in our DFT code, 4 runs (149 to 150 atoms): 196 to 357 s each on 8 vCPUs (AMD EPYC).", "single points in HSE06, DD-PBE0, HISS, with the search for lower states, in our DFT code, 4 runs (149 to 150 atoms): 790 to 4,465 s each on 16 vCPUs (AMD EPYC, Intel Xeon).", "HSE06 relaxation and single point, in our DFT code, 4 runs (149 to 150 atoms): 476 to 3,582 s each on 16 vCPUs (AMD EPYC, Intel Xeon).", "the molecule O₂ in each method, in our DFT code (2 atoms): 246 s on 8 vCPUs (AMD EPYC).", "r²SCAN force constants by finite differences, in our DFT code (150 atoms): 157 s on 8 vCPUs (AMD EPYC).", "single point with r²SCAN, then GW, in our DFT code (150 atoms): 39 s on one H100.", "single point with r²SCAN, then the RPA, in our DFT code, 2 runs (149 atoms): 80 to 83 s each on one H100.", "single points in r²SCAN, HSE06, DD-PBE0, HISS, with the search for lower states, in our DFT code (150 atoms): 1,835 s on 32 vCPUs (AMD EPYC).", "single points in HSE06, with the search for lower states, in our DFT code (150 atoms): 34 s on one H100."]}